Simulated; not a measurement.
{"material": "perovskite SrTiO₃ with 1 Sc for Ti and 1 F for O in 8 formula units, in the lowest arrangement found, stress-free", "wanted": "its permittivity, soft modes and gap, as a capacitor's dielectric", "series": ["perovskite SrTiO₃ with 1 M for Ti and 1 F for O in 8 formula units, in the lowest arrangement found, stress-free: M changes", "perovskite SrTiO₃ with 1 Sc for Ti in 8 formula units, made neutral, in the lowest arrangement found, stress-free: what makes it neutral changes", "perovskite SrTiO₃ with n times 1 Sc for Ti and 1 F for O, in the lowest arrangement found, stress-free: the share changes", "perovskite ATiO₃ with 1 Sc for Ti and 1 F for O in 8 formula units, in the lowest arrangement found, stress-free: A changes", "perovskite SrMO₃ with 1 Sc for M and 1 F for O in 8 formula units, in the lowest arrangement found, stress-free: M changes"], "method": "Plane-wave PAW DFT in VASP 6.6.1 (a patched build, r10), at 0 K and without spin, in a neutral periodic cell, Sr₈Ti₇ScO₂₃F. It has a cutoff of 600 eV, mostly the GW potentials, a correction for Pulay stress, and 8 k-points, moved a quarter of a step off Γ. The learned potential PET-MAD relaxed all 3 distinct arrangements of the added and missing atoms. It then searched for distortions from 40 shaken starts, and PBEsol relaxed its lowest 3 minima and went on from the lowest. Each functional relaxed the atoms and the lattice itself, and went on downhill wherever a vibration at Γ was unstable, alone or with a strain, whose stiffness was taken from the learned potential. So only distortions with this cell's period were tried. Force constants are by central differences: along all 117 directions in PBEsol, and along the soft and polar ones (22 in r²SCAN+rVV10 and 25 in the LDA) in the others, with PBEsol's between the rest. Optical permittivities and Born charges are by perturbation theory, which VASP doesn't have for meta-GGAs. So each permittivity that is labelled r²SCAN+rVV10 has that functional's structure and forces, but PBEsol's optical part and Born charges on that structure. For fields of 1 MV/cm, the atoms are relaxed at fixed strain under the field's forces on their zero-field Born charges, with the symmetry that the field leaves. Gaps are on a finer mesh through Γ. A hybrid's is for the r²SCAN+rVV10 structure, as PBEsol's gap there plus the hybrid's change from it on a coarse mesh. The dielectric-dependent hybrid is PBE0 with its share of exact exchange set to 1 over PBEsol's mean optical permittivity there.", "definitions": "Permittivities are relative and at fixed strain, for one domain with classical ions at 0 K, and have no part from moving walls, hopping defects or carriers. a, b and c are the conventional axes of the ideal perovskite structure, as this cell deforms them. Where it shears them, values along a, b and c are along the three perpendicular directions that lie nearest to them. A mean is a third of the trace. A numerical range is for every force constant being 0.1 eV/Å² stiffer or softer, and a permittivity is given as over a value where a direction that carries a dipole is too flat to resolve. The permittivity between two fields is the change in electric displacement over the change in field, each applied to the relaxed cell. An axis's soft mode is the lowest transverse vibration that gives at least a tenth of the ions' permittivity along it, or else the one that gives most. Where several give about a tenth, a slight change in the forces can change which that is. A negative frequency is an imaginary one. A polar distortion is one that allows a polarisation which the ions on their ideal sites wouldn't, and may be only a dopant's off-centring. Shifts are from the nearest ideal sites, less the anions' mean shift. Their polarisation has no part from the electrons, and includes that of the atoms that move around a dopant or vacancy, which isn't ferroelectricity. Space groups hold within 0.012 Å, and coordinations are Hoppe's effective ones. A cell's framework is the bonds of the cations on Ti's sites, up to 1.3 times each one's mean length. The cell counts as its phase while it keeps most of the ideal framework's bonds, gains few others, and keeps roughly its shape, so it may be tilted, distorted, or rebuilt around a dopant.", "known_errors": ["Against measurements, where the first method is judged by marks that were set beforehand. In these checks alone, a cell with any polar distortion counts as having a 1/ε of 0, since none of the measured crystals is ferroelectric.", "1/ε of titanates and KTaO₃ at room temperature, in r²SCAN+rVV10, PBEsol and the LDA: 5 values are off by a mean 46%, 61% and 32%, or with signs −43%, −61% and −12% (mark 20%). That misses. Scored again afterwards, with each polar cell's own permittivity: 5 values are off by a mean 36%, 42% and 32%, or with signs −33%, −41% and −12%.", "1/ε of rutile, titanates and BaZrO₃ under 50 K, in r²SCAN+rVV10, PBEsol and the LDA: 6 values are off by a mean 32%, 49% and 31%, or with signs −27%, −49% and −2.7% (mark 20%). That misses.", "1/ε between undoped oxides or their axes, in r²SCAN+rVV10, PBEsol and the LDA: 20 changes are off by 23%, 24% and 26% of their mean size (mark 50%); the sign is right in 20, 20 and 20 of 20 (mark 80%). That passes. Scored again afterwards, with each polar cell's own permittivity: 20 changes are off by 24%, 26% and 26% of their mean size; the sign is right in 20, 19 and 20 of 20.", "1/ε with doping or alloying, in rutile, perovskites and MgO, where Al in rutile has only a sign, in r²SCAN+rVV10, PBEsol and the LDA: 7 changes are off by 132%, 122% and 136% of their mean size (mark 50%); the sign is right in 8, 5 and 7 of 10 (mark 80%). That misses. Scored again afterwards, with each polar cell's own permittivity: 7 changes are off by 62%, 72% and 63% of their mean size; the sign is right in 8, 6 and 7 of 10.", "Whether a crystal, alloy or strained film is ferroelectric when cold, in r²SCAN+rVV10, PBEsol and the LDA: it's right in 17, 15 and 17 of 19 (mark 80%). That passes.", "SrTiO₃'s permittivity between ±1 MV/cm at room temperature, from a fit that is probably extrapolated, and which of two directions in rutile a field lowers more, in r²SCAN+rVV10, PBEsol and the LDA: 1 value is off by 39%, 54% and 17%, or with signs 39%, 54% and 17% (mark 30%); the sign is right in 1, 1 and 1 of 1 (mark 100%). That misses.", "Undoped oxides' soft modes at room temperature, in r²SCAN+rVV10, PBEsol and the LDA: 11 values are off by a mean 17%, 27% and 15%, or with signs −14%, −27% and −9% (mark 15%). That misses.", "Undoped oxides' lattice constants at room temperature, in r²SCAN+rVV10, PBEsol and the LDA: 12 values are off by a mean 0.2%, 0.3% and 1.2%, or with signs −0.2%, −0.3% and −1.2% (mark 0.5%). That passes.", "Undoped oxides' optical permittivity, which for the first method is PBEsol's on its structure, in r²SCAN+rVV10, PBEsol and the LDA: 7 values are off by a mean 15%, 16% and 15%, or with signs 15%, 16% and 15% (mark 10%). That misses.", "Undoped oxides' gaps, mostly optical ones, in HSE06, the dielectric-dependent hybrid, r²SCAN+rVV10, PBEsol and the LDA: 18 values are off by a mean 8%, 6%, 29%, 42% and 40%, or with signs −2.6%, 3.0%, −29%, −42% and −40% (mark 10%); 11 changes are off by 38%, 20%, 38%, 48% and 43% of their mean size (mark 50%); the sign is right in 10, 11, 10, 9 and 10 of 11 (mark 80%). That passes.", "Undoped SrTiO₃ is slightly ferroelectric here in r²SCAN+rVV10 and PBEsol, but not in the LDA, so a change that undoes this can raise its permittivity. The real crystal isn't polar even when cold, because of its ions' quantum motion, which is left out here.", "A ferroelectric cell's permittivity is that of one frozen domain. So a dopant or strain that makes it more polar can lower it here, and yet raise it at room temperature, by bringing the Curie point nearer. No such permittivity has a check against measurements.", "A finer k-mesh moved a soft mode's force constant by up to 0.1 eV/Å² in rutile, anatase and SrTiO₃, which is about 3% of a permittivity of 100, and 30% of one of 1,000. Equivalent axes can differ by as much. Four cases were repeated whole on finer meshes, which moved their gaps by under 1%.", "In the first 63 repeats in Quantum ESPRESSO, with other potentials, PBEsol's 1/ε differed by a median 3%. Soft crystals differed more: KTaO₃'s permittivity was about 330 here and 2,500 there, and BaO's 109 and 75.", "A doped cell is one arrangement, and not an average over them. So the arrangement, and the cell's shape, can decide the sign of a change, and of a trend with the share.", "The learned potential slightly favours polar forms. Of the first 135 cells that were searched again from another seed, two ended lower, by 1 and 4 meV per formula unit. "], "doubts": ["Some of these results are doubtful; see the notes after them."], "static_permittivity_along_a_b_c": {"r²SCAN+rVV10": [322, 88.0, 322], "PBEsol": [358, 73.4, 358], "LDA": [351, 169, 351]}, "mean_static_permittivity": {"r²SCAN+rVV10": 244, "PBEsol": 263, "LDA": 290}, "principal_static_permittivities": {"r²SCAN+rVV10": [84.2, 198, 451], "PBEsol": [71.2, 188, 530], "LDA": [161, 215, 495]}, "optical_permittivity_along_a_b_c": {"PBEsol on the r²SCAN+rVV10 structure": [5.85, 5.5, 5.85], "PBEsol": [5.82, 5.44, 5.82], "LDA": [5.94, 5.64, 5.94]}, "along c (the most polarisable axis in PBEsol)": {"static_permittivity's_numerical_range": {"r²SCAN+rVV10": [254, "no upper bound"], "PBEsol": [262, "no upper bound"], "LDA": [275, "no upper bound"]}, "permittivity_between_fields_of_±1_MV_per_cm": {"r²SCAN+rVV10": 185, "PBEsol": 198, "LDA": 165}, "polarisation_gained_in_each_field_uC_per_cm2": {"r²SCAN+rVV10": [11.57, 20.98], "PBEsol": [12.47, 22.38], "LDA": [12.45, 16.65]}, "energy_stored_in_each_field_J_per_cm3": {"r²SCAN+rVV10": [4.43, 5.46], "PBEsol": [4.55, 5.08], "LDA": [4.74, 5.4]}}, "soft_mode_along_a_b_c_per_cm": {"r²SCAN+rVV10": [41, 134, 41], "PBEsol": [35, 125, 35], "LDA": [39, 79, 39]}, "its_share_of_the_ions'_permittivity": {"r²SCAN+rVV10": [0.37, 0.13, 0.37], "PBEsol": [0.4, 0.12, 0.4], "LDA": [0.13, 0.28, 0.13]}, "the_cell's_lowest_and_highest_optical_vibration_per_cm": {"PBEsol": [34, 819]}, "gap_eV": {"r²SCAN+rVV10": 2.34, "PBEsol": 1.98, "LDA": 1.9, "HSE06": 3.46, "dielectric-dependent hybrid": 3.52}, "dielectric-dependent_hybrid's_share_of_exact_exchange": 0.174, "space_group": {"r²SCAN+rVV10": "Cm, with a polar distortion", "PBEsol": "Cm, with a polar distortion", "LDA": "Cm, with a polar distortion"}, "a_b_c_A": {"r²SCAN+rVV10": [3.917, 3.927, 3.917], "PBEsol": [3.91, 3.924, 3.91], "LDA": [3.875, 3.873, 3.875]}, "angles_deg": {"r²SCAN+rVV10": [89.9, 90.2, 90.1], "PBEsol": [89.9, 90.2, 90.1], "LDA": [89.9, 90.2, 90.1]}, "volume_per_formula_unit_A3": {"r²SCAN+rVV10": 60.24, "PBEsol": 59.98, "LDA": 58.16}, "mean_polar_shift_of_Ti_along_a_b_c_A": {"r²SCAN+rVV10": [-0.029, 0.088, 0.029], "PBEsol": [-0.031, 0.1, 0.031], "LDA": [-0.016, 0.062, 0.016]}, "polarisation_of_the_ions'_shifts_by_formal_charges_uC_per_cm2": {"r²SCAN+rVV10": 11.5, "PBEsol": 13.3, "LDA": 7.8}, "mean_angle_at_the_anions_that_join_octahedra_deg": {"r²SCAN+rVV10": 169.5, "PBEsol": 168.2, "LDA": 168.0}, "what_explains_them_in_r²SCAN+rVV10": {"by_element": {"Sr": {"mean_bond_A": 2.728, "shortest_bond_A": 2.495, "coordination": 10.9, "largest_shift_A": 0.14, "mean_PBEsol_born_charge_along_a_b_c_e": [2.53, 2.57, 2.53]}, "Ti": {"mean_bond_A": 1.948, "shortest_bond_A": 1.791, "coordination": 5.8, "largest_shift_A": 0.16, "mean_PBEsol_born_charge_along_a_b_c_e": [6.84, 6.35, 6.84]}, "Sc": {"mean_bond_A": 2.04, "shortest_bond_A": 2.011, "coordination": 6.0, "largest_shift_A": 0.05, "mean_PBEsol_born_charge_along_a_b_c_e": [5.38, 3.98, 5.38]}, "O": {"largest_shift_A": 0.36, "mean_PBEsol_born_charge_along_a_b_c_e": [-3.13, -2.9, -3.13]}, "F": {"largest_shift_A": 0.36, "mean_PBEsol_born_charge_along_a_b_c_e": [-1.36, -2.39, -1.36]}}, "framework's_bonds": {"ideal": 48, "lost": 0, "new": 0}, "valence_edge": {"over_the_mean_potential_at_the_oxygen_cores_eV": 122.24, "elements'_shares": {"O": 0.97}}, "conduction_edge": {"over_the_mean_potential_at_the_oxygen_cores_eV": 124.58, "elements'_shares": {"Ti": 0.93}}}, "changes": {"from": "perovskite SrTiO₃, stress-free", "1000 over the mean static permittivity": {"r²SCAN+rVV10": 2.6, "PBEsol": 0.7, "LDA": 1.9, "methods_agree_on_the_sign": "yes"}, "the permittivity between fields of ±1 MV/cm along the most polarisable axis": {"r²SCAN+rVV10": -54.0, "PBEsol": -69.0, "LDA": -30.0, "methods_agree_on_the_sign": "yes"}, "the gap, in eV": {"r²SCAN+rVV10": -0.04, "PBEsol": -0.14, "LDA": -0.08, "HSE06": -0.03, "dielectric-dependent hybrid": 0.1, "methods_agree_on_the_sign": "no"}}, "r²SCAN+rVV10_structure": {"cell_A": [[7.833, -0.006, -0.011], [-0.007, 7.853, 0.007], [-0.011, 0.006, 7.833]], "fractional_positions": {"Sr": "0.9947 0.0016 0.0053; 0.9944 0.0021 0.4973; 0.9901 0.5060 0.0099; 0.9966 0.5047 0.4967; 0.5027 0.0021 0.0056; 0.5085 0.0039 0.4915; 0.5033 0.5047 0.0034; 0.5037 0.5047 0.4963", "Ti": "0.2485 0.2570 0.2543; 0.2424 0.2637 0.7576; 0.2485 0.7593 0.2509; 0.7486 0.2546 0.2514; 0.7457 0.2570 0.7515; 0.7487 0.7547 0.2513; 0.7491 0.7593 0.7515", "Sc": "0.2491 0.7418 0.7509", "O": "0.2528 0.2142 0.9954; 0.0008 0.2557 0.2477; 0.2431 0.9988 0.2776; 0.2510 0.2714 0.4995; 0.0046 0.2142 0.7472; 0.2518 0.7799 0.0077; 0.9988 0.7400 0.2495; 0.2581 0.4932 0.2212; 0.2504 0.7190 0.4912; 0.9923 0.7799 0.7482; 0.2187 0.4892 0.7813; 0.7523 0.2557 0.9992; 0.5018 0.2394 0.2483; 0.7575 0.9984 0.2425; 0.7517 0.2394 0.4982; 0.5005 0.2714 0.7490; 0.7224 0.9988 0.7569; 0.7505 0.7400 0.0012; 0.5022 0.7560 0.2500; 0.7430 0.4971 0.2570; 0.7500 0.7560 0.4978; 0.5088 0.7190 0.7496; 0.7788 0.4932 0.7419", "F": "0.2835 0.0031 0.7165"}}, "notes_on_the_results": {"doubts": ["In r²SCAN+rVV10, PBEsol and the LDA a vibration that carries a dipole is so soft that the static permittivity along c (the most polarisable axis in PBEsol) is uncertain by more than 20%.", "In r²SCAN+rVV10 and PBEsol a field of 1 MV/cm seems to switch the cell to another polarisation or form, which may even lie slightly lower, so the permittivity between the fields includes that jump, and may not be reversible.", "In r²SCAN+rVV10, PBEsol and the LDA the cell is polar, so its permittivity may be a frozen ferroelectric's, and far from that at room temperature."]}, "run_times": ["a search with the learned potential PET-MAD (40 atoms): 216 s on 16 vCPUs (Intel Xeon).", "PBEsol relaxation in VASP, 5 runs (40 atoms): 260 to 1,240 s each on 32 vCPUs (AMD EPYC).", "PBEsol forces on displaced atoms in VASP, 8 runs (40 atoms): 1,254 to 2,816 s each on 32 vCPUs (AMD EPYC, Intel Xeon).", "r²SCAN+rVV10 relaxation in VASP (40 atoms): 1,286 s on 32 vCPUs (AMD EPYC).", "PBEsol permittivity and Born charges by perturbation theory in VASP, 2 runs (40 atoms): 2,087 to 2,361 s each on 32 vCPUs (AMD EPYC).", "r²SCAN+rVV10 forces on displaced atoms in VASP, 8 runs (40 atoms): 688 to 1,308 s each on 32 vCPUs (AMD EPYC, Intel Xeon).", "r²SCAN+rVV10 relaxation under constant forces in VASP, 7 runs (40 atoms): 556 to 2,011 s each on 32 vCPUs (AMD EPYC, Intel Xeon).", "r²SCAN+rVV10 levels on a fine mesh in VASP (40 atoms): 693 s on 32 vCPUs (AMD EPYC).", "PBEsol relaxation under constant forces in VASP, 2 runs (40 atoms): 716 to 850 s each on 32 vCPUs (AMD EPYC, Intel Xeon).", "PBEsol levels on a fine mesh in VASP, 2 runs (40 atoms): 694 to 917 s each on 32 vCPUs (AMD EPYC).", "LDA relaxation in VASP (40 atoms): 408 s on 32 vCPUs (AMD EPYC).", "LDA forces on displaced atoms in VASP, 3 runs (40 atoms): 932 to 1,343 s each on 32 vCPUs (AMD EPYC).", "LDA permittivity and Born charges by perturbation theory in VASP (40 atoms): 2,285 s on 32 vCPUs (AMD EPYC).", "LDA relaxation under constant forces in VASP, 2 runs (40 atoms): 708 to 939 s each on 32 vCPUs (AMD EPYC).", "LDA levels on a fine mesh in VASP (40 atoms): 740 s on 32 vCPUs (AMD EPYC).", "HSE06 single point in VASP (40 atoms): 1,386 s on 32 vCPUs (AMD EPYC).", "dielectric-dependent hybrid single point in VASP (40 atoms): 1,140 s on 32 vCPUs (AMD EPYC)."]}